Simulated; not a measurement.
{"material": "amorphous SiO₂/largely crystalline HfO₂ with an oxide layer of 50% Ca and 50% Sr", "family": "dipole layers between amorphous silica and largely crystalline hafnia", "design": {"dopant": "Sr", "codopant": "Ca", "share": 50}, "added_cations_1e14_per_cm2": {"Ca": 3.63, "Sr": 3.63}, "method": "Learned potentials made this structure. NEP89 quenched the two films, and PET-MAD relaxed them, and then, with every mass set to 25 u, melted the middle of the stack at 5000 K, held it at 3200 K for 4.5 ps, cooled it to 1400 K in 9 ps and then to 100 K, and relaxed it. r²SCAN at 500 eV (PAW, Γ point, dipole correction) then relaxed it for up to 12 steps, towards 0.12 eV/Å. Atoms tagged 0 stayed where the potentials put them, and those tagged 2 moved as one body. The undoped stacks' and crystalline oxides' values were calculated beforehand in the DFT code, with the same PAW files. A threshold shift is the vacuum step of a blank, which is the same stack with a layer of HfO₂, less this stack's.", "check_against_measurements": "This method missed its check: for six elements, differences between mean shifts were 0.32 V off, where 0.25 was allowed and predicting no change gives 0.44. That supports a large change's direction, and not its size. The other quantities are unchecked. No measured shift was compared for Ca. Measured with Sr alone, in other stacks: the most negative of five caps of unknown dose (Kirsch et al., Applied Physics Letters, 2008), whose shifts were 0.25 to 0.6 V in size (Sivasubramani et al., VLSI Symposium 2007).", "limits": "There is no silicon channel, gate metal or fixed charge, and the layer was put at the interface by hand. The potentials have no explicit long-range electrostatics. PET-MAD's energies favour large dipoles more than r²SCAN's do, so it probably exaggerates differences between layers. The slab's free faces can set its gap. The melt's height is fixed by an assumed volume for each oxide, which the added thickness mostly repeats.", "note": "This is one small glass. Its step scatters from glass to glass by 0.6 to 1.2 V, depending on the layer, so only the mean of many is a prediction. A state's shares are as the DFT code divides it among the atoms, and another division would give other shares.", "zero_of_the_shifts": "The blank only adds HfO₂ to HfO₂, which should shift nothing, yet its vacuum step lies 0.26 ± 0.05 V from that of the stack with no layer, for an unknown cause. So the zero of these shifts is unsure by about that much, and those from the blank were mostly more negative than the measured ones.", "threshold_shift_of_all_cells_V": {"mean": -1.178, "standard_error": 0.075, "cells": 127, "mean_from_the_stack_with_no_layer": -0.917}, "r2SCAN": {"vacuum_step_hafnia_less_silica_eV": -0.385, "slab_gap_eV": 4.27, "highest_filled_state_shares": {"O": 0.95, "Si": 0.0, "Hf": 0.05, "Sr": 0.0, "Ca": 0.0}, "lowest_empty_state_shares": {"O": 0.65, "Si": 0.23, "Hf": 0.07, "Sr": 0.03, "Ca": 0.02}, "threshold_shift_V": -0.613, "largest_force_left_eV_per_angstrom": 0.088, "dopants": {"Ca": {"effective_coordination_number": 4.45, "oxygen_bond_angstrom": 2.335, "share_of_its_oxygens_on_Si": 0.35, "share_of_its_oxygens_on_Hf": 0.65}, "Sr": {"effective_coordination_number": 5.58, "oxygen_bond_angstrom": 2.563, "share_of_its_oxygens_on_Si": 0.41, "share_of_its_oxygens_on_Hf": 0.59}}, "Si_O_Si_bridges": 45, "oxygens_on_one_Si": 6, "O_O_bonds": 0}, "structure_from_the_learned_potentials": {"cell_angstrom": [10.5, 10.5, 29.0], "elements": "O O Si Si Si Si O Si O O O Si O O O O O O O O Si Si Si Si O O O O O O O Si O O O O O O Si O Si O O O Si Si Si Si O O Si Si Si O O O Si O O O O O O Si Si Si O O O O O O Hf O O O Hf O Hf O O Hf Hf O Hf O O O O Hf O Hf Hf O O O O O O O O O O O O O O O O Hf O O Hf Hf O Hf O O O O Hf Hf Hf O Hf Hf Hf Hf O O O O O O Hf O O O O Hf Hf O O Hf Sr O O O O Ca O Sr O O Sr Ca Sr Ca Ca O", "tags": "0100001111100111010100100100001000100110110110111110111110110001001100001121112222212221222111221122212121111112122221121212122112112221121121211111111111111111", "positions_angstrom": [[1.488, 1.186, 6.984], [3.674, 1.21, 10.237], [5.208, 3.607, 6.328], [2.001, 6.512, 8.549], [0.108, 1.765, 7.679], [2.524, 10.424, 6.758], [0.238, 4.566, 11.024], [8.79, 1.28, 11.576], [2.792, 5.344, 12.214], [5.766, 9.287, 12.611], [9.899, 2.405, 11.68], [10.142, 4.735, 7.979], [2.964, 9.984, 8.277], [10.204, 9.293, 10.117], [4.836, 9.417, 10.085], [7.325, 9.732, 14.773], [0.076, 7.246, 5.185], [7.808, 7.632, 13.128], [6.92, 10.474, 6.197], [4.028, 7.485, 11.796], [5.449, 0.636, 6.531], [6.545, 5.991, 6.47], [3.414, 6.139, 11.001], [3.738, 6.014, 6.193], [5.057, 3.62, 7.945], [6.471, 3.754, 10.091], [7.717, 6.801, 5.714], [5.443, 2.107, 5.851], [2.614, 6.814, 5.361], [1.752, 9.341, 5.827], [6.318, 7.177, 11.008], [5.653, 4.68, 9.008], [9.348, 0.839, 7.17], [1.266, 7.563, 7.553], [7.835, 9.025, 10.925], [9.539, 5.99, 7.158], [3.376, 6.123, 7.778], [2.321, 6.924, 10.045], [9.206, 5.04, 10.711], [9.103, 8.836, 6.3], [5.243, 8.422, 11.286], [0.418, 2.128, 9.288], [10.342, 3.314, 7.198], [9.464, 0.022, 12.349], [6.813, 3.561, 11.68], [9.23, 7.217, 6.114], [2.66, 1.188, 11.539], [6.658, 8.576, 13.881], [4.503, 5.374, 10.013], [9.036, 4.544, 9.182], [0.566, 2.95, 10.725], [4.172, 0.146, 9.156], [0.206, 9.604, 11.676], [8.158, 4.486, 11.818], [9.05, 6.647, 10.936], [1.506, 0.052, 11.428], [7.817, 7.533, 11.515], [7.96, 9.428, 8.394], [1.985, 2.656, 11.387], [8.516, 0.844, 10.038], [6.523, 4.466, 5.902], [3.907, 4.44, 5.765], [3.986, 0.092, 6.011], [8.676, 9.753, 9.786], [1.427, 7.761, 5.936], [8.323, 10.082, 6.968], [7.383, 1.972, 12.053], [5.679, 3.725, 12.763], [5.176, 6.732, 6.003], [1.083, 5.178, 8.589], [6.45, 5.825, 8.121], [5.37, 0.556, 8.15], [7.11, 3.782, 18.561], [7.762, 10.278, 17.58], [7.58, 4.281, 21.993], [9.968, 0.922, 15.582], [2.046, 7.229, 16.758], [0.084, 3.867, 15.448], [7.581, 8.062, 23.372], [0.586, 6.815, 21.79], [4.081, 4.287, 22.002], [5.832, 5.398, 22.276], [4.079, 8.065, 23.378], [9.09, 8.186, 19.474], [5.831, 0.154, 22.285], [0.581, 4.286, 22.002], [9.331, 1.516, 23.765], [6.134, 5.281, 19.98], [2.33, 1.521, 23.772], [4.081, 2.817, 23.396], [5.831, 1.518, 23.762], [0.351, 7.01, 19.737], [7.663, 9.879, 19.459], [2.074, 5.66, 20.13], [2.331, 9.213, 23.809], [2.331, 3.966, 23.815], [4.039, 0.478, 17.992], [0.995, 8.99, 16.612], [9.327, 3.961, 23.814], [0.584, 9.54, 21.992], [4.073, 1.568, 21.809], [2.689, 3.445, 16.645], [2.329, 6.771, 23.756], [0.299, 3.46, 18.104], [7.579, 1.563, 21.807], [9.359, 5.64, 20.213], [0.547, 8.463, 12.72], [5.921, 0.336, 20.146], [6.374, 8.221, 19.145], [7.603, 6.684, 19.652], [7.978, 3.49, 16.778], [4.069, 6.816, 21.792], [4.084, 2.01, 16.683], [0.583, 8.063, 23.377], [5.833, 9.209, 23.804], [2.331, 0.159, 22.29], [7.581, 9.536, 21.986], [0.63, 0.958, 18.174], [1.756, 8.298, 19.156], [4.079, 9.54, 21.992], [0.751, 2.16, 16.379], [0.581, 2.816, 23.397], [2.143, 4.453, 18.433], [9.332, 6.766, 23.744], [10.345, 2.018, 19.678], [9.331, 5.397, 22.276], [2.33, 5.403, 22.281], [4.172, 1.506, 19.758], [9.339, 0.334, 20.181], [5.834, 3.963, 23.815], [7.887, 5.655, 17.967], [2.408, 0.906, 16.073], [5.829, 6.769, 23.743], [0.583, 1.568, 21.81], [7.581, 2.814, 23.393], [2.582, 0.241, 20.086], [8.543, 2.788, 19.433], [9.33, 9.206, 23.802], [9.676, 6.61, 15.599], [9.554, 5.022, 16.712], [9.332, 0.153, 22.285], [2.772, 2.919, 19.497], [7.579, 6.81, 21.788], [2.148, 10.014, 18.091], [2.172, 9.596, 14.311], [3.32, 5.92, 17.706], [2.386, 6.969, 14.872], [3.466, 8.572, 17.256], [5.652, 7.689, 14.746], [7.804, 1.41, 15.917], [3.386, 0.908, 12.922], [4.383, 5.745, 13.979], [5.477, 1.519, 15.429], [0.595, 6.038, 17.877], [0.595, 6.046, 13.498], [3.959, 7.211, 19.492], [5.683, 9.145, 16.792], [9.363, 9.1, 15.988], [5.484, 1.312, 13.251], [5.346, 2.732, 18.283]]}, "structure_after_r2SCAN": {"cell_angstrom": [10.5, 10.5, 29.0], "elements": "O O Si Si Si Si O Si O O O Si O O O O O O O O Si Si Si Si O O O O O O O Si O O O O O O Si O Si O O O Si Si Si Si O O Si Si Si O O O Si O O O O O O Si Si Si O O O O O O Hf O O O Hf O Hf O O Hf Hf O Hf O O O O Hf O Hf Hf O O O O O O O O O O O O O O O O Hf O O Hf Hf O Hf O O O O Hf Hf Hf O Hf Hf Hf Hf O O O O O O Hf O O O O Hf Hf O O Hf Sr O O O O Ca O Sr O O Sr Ca Sr Ca Ca O", "tags": "0100001111100111010100100100001000100110110110111110111110110001001100001121112222212221222111221122212121111112122221121212122112112221121121211111111111111111", "positions_angstrom": [[1.488, 1.186, 6.984], [3.678, 1.268, 10.168], [5.208, 3.607, 6.328], [2.001, 6.512, 8.549], [0.108, 1.765, 7.679], [2.524, 10.424, 6.758], [0.257, 4.592, 10.984], [8.848, 1.303, 11.52], [2.909, 5.253, 12.208], [5.769, 9.205, 12.583], [9.936, 2.439, 11.661], [10.142, 4.735, 7.979], [2.964, 9.984, 8.277], [10.238, 9.268, 10.142], [4.828, 9.444, 10.085], [7.417, 9.578, 14.633], [0.076, 7.246, 5.185], [7.847, 7.521, 12.989], [6.92, 10.474, 6.197], [4.02, 7.495, 11.738], [5.449, 0.636, 6.531], [6.545, 5.991, 6.47], [3.458, 6.106, 11.013], [3.738, 6.014, 6.193], [5.057, 3.62, 7.945], [6.512, 3.76, 10.049], [7.717, 6.801, 5.714], [5.443, 2.107, 5.851], [2.614, 6.814, 5.361], [1.752, 9.341, 5.827], [6.327, 7.204, 10.847], [5.653, 4.68, 9.008], [9.348, 0.839, 7.17], [1.266, 7.563, 7.553], [7.852, 9.061, 10.911], [9.539, 5.99, 7.158], [3.376, 6.123, 7.778], [2.318, 6.862, 10.062], [9.217, 5.049, 10.665], [9.103, 8.836, 6.3], [5.243, 8.398, 11.234], [0.456, 2.143, 9.276], [10.342, 3.314, 7.198], [9.496, 0.055, 12.321], [6.854, 3.57, 11.634], [9.23, 7.217, 6.114], [2.696, 1.222, 11.49], [6.698, 8.419, 13.786], [4.523, 5.367, 9.993], [9.038, 4.496, 9.16], [0.602, 2.975, 10.703], [4.172, 0.146, 9.156], [0.261, 9.646, 11.694], [8.177, 4.524, 11.785], [9.046, 6.661, 10.761], [1.539, 0.093, 11.351], [7.821, 7.525, 11.384], [7.96, 9.428, 8.394], [2.011, 2.689, 11.382], [8.605, 0.851, 9.981], [6.523, 4.466, 5.902], [3.907, 4.44, 5.765], [3.986, 0.092, 6.011], [8.722, 9.75, 9.773], [1.427, 7.761, 5.936], [8.323, 10.082, 6.968], [7.436, 1.989, 11.951], [5.711, 3.68, 12.703], [5.176, 6.732, 6.003], [1.083, 5.178, 8.589], [6.45, 5.825, 8.121], [5.37, 0.556, 8.15], [7.63, 3.652, 18.342], [8.148, 10.144, 17.328], [8.08, 4.148, 21.691], [10.198, 0.905, 15.267], [2.325, 7.264, 16.495], [0.536, 3.86, 15.176], [8.081, 7.929, 23.07], [1.086, 6.683, 21.489], [4.581, 4.154, 21.701], [6.331, 5.265, 21.975], [4.579, 7.932, 23.076], [9.581, 8.057, 19.223], [6.331, 0.021, 21.983], [1.081, 4.153, 21.701], [9.83, 1.384, 23.463], [6.622, 5.143, 19.719], [2.83, 1.388, 23.47], [4.58, 2.684, 23.094], [6.331, 1.386, 23.461], [0.824, 6.917, 19.448], [8.171, 9.729, 19.175], [2.604, 5.487, 19.789], [2.831, 9.081, 23.507], [2.83, 3.833, 23.514], [4.489, 0.313, 17.696], [1.195, 8.962, 16.36], [9.827, 3.829, 23.512], [1.083, 9.407, 21.691], [4.573, 1.435, 21.508], [3.37, 3.685, 16.123], [2.829, 6.638, 23.454], [0.874, 3.36, 17.839], [8.079, 1.431, 21.505], [9.872, 5.528, 19.904], [0.611, 8.559, 12.798], [6.408, 0.161, 19.854], [6.829, 8.072, 18.91], [8.085, 6.563, 19.375], [8.52, 3.359, 16.563], [4.569, 6.683, 21.49], [4.444, 2.063, 16.536], [1.082, 7.931, 23.075], [6.333, 9.076, 23.502], [2.831, 0.026, 21.988], [8.081, 9.403, 21.684], [0.948, 0.853, 17.845], [2.28, 8.181, 18.749], [4.579, 9.408, 21.691], [1.002, 2.056, 16.055], [1.08, 2.684, 23.095], [2.666, 4.429, 17.989], [9.832, 6.634, 23.442], [10.837, 1.889, 19.41], [9.831, 5.264, 21.974], [2.83, 5.271, 21.979], [4.729, 1.297, 19.437], [9.83, 0.204, 19.89], [6.334, 3.83, 23.513], [8.31, 5.555, 17.688], [2.74, 0.985, 15.908], [6.329, 6.636, 23.441], [1.082, 1.436, 21.508], [8.081, 2.682, 23.091], [2.981, 0.236, 19.773], [9.086, 2.71, 19.221], [9.829, 9.074, 23.5], [9.902, 6.529, 15.32], [9.952, 4.974, 16.45], [9.832, 0.02, 21.984], [3.584, 2.8, 18.658], [8.079, 6.677, 21.487], [2.513, 10.003, 17.736], [2.738, 9.366, 14.126], [3.76, 6.042, 17.356], [2.528, 6.867, 14.628], [3.678, 8.756, 16.498], [5.741, 7.481, 14.636], [8.023, 1.305, 15.779], [3.484, 0.902, 12.82], [4.399, 5.33, 14.215], [5.782, 1.632, 15.222], [1.005, 5.962, 17.582], [0.769, 5.93, 13.328], [4.435, 7.028, 19.28], [6.022, 8.939, 16.68], [9.735, 9.013, 15.304], [5.595, 1.267, 13.122], [6.046, 2.465, 18.015]]}, "run_times": ["melt and quench of 2 cells with the learned potential PET-MAD, 64 runs (160 atoms): 1,929 to 5,325 s each on 4 vCPUs (AMD EPYC, Intel Xeon).", "r²SCAN relaxation, 127 runs (160 atoms): 106 to 887 s each on 16 vCPUs (AMD EPYC, Intel Xeon).", "HSE06 single point, 4 runs (160 atoms): 398 to 723 s each on 16 vCPUs (AMD EPYC, Intel Xeon)."]}